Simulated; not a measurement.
{"formula": "IBr", "space_group": "Cmcm", "property": "orbital make-up of the electronic states", "method": {"name": "r²SCAN+rVV10, with Löwdin's projections of the states", "program": "our DFT code", "known_error": "In our tests on 61 crystals, our DFT code and VASP agreed within 0.05 eV on a centre and 1 point on a share nine times in ten, but another choice of orbitals often changes a share by 10 to 60% of itself, and typically moves a centre by 0.1 eV, or by 0.3 for an early metal's d and 0.7 for a metal's p."}, "notes": ["Our DFT code projects the states on free atoms' orbitals, made orthogonal by Löwdin's method, and our own script averages over energy, so counts and shares are approximate.", "A shell's centre is the mean energy of the middle 80% of its filled states, over all its element's atoms, and its marks are the means around their 10% and 90% points. Its count includes its share of the bonds, so a formally empty shell has one too.", "Energies are from the valence-band top, and states are counted down to −17 eV. A shell may have gaps between its marks, so its centre is a mean and needn't be a level. Weight in a distant band can pull a mark far out, and the centre too.", "The shares of the highest filled and the lowest empty state are means over any states that are degenerate with them. Those within 0.3 eV can differ, since a flatter band nearby can outweigh that state.", "The rest of the states lies in shells that aren't named, such as most elements' outer s, or in no orbital, as between the atoms.", "These states are calculated without spin–orbit coupling, which would split Br 4p and I 5p.", "The remaining notes are on the crystal's structure and ground state.", "The gap of a halide in r²SCAN+rVV10 is typically 25 to 35% too narrow, by our tests."], "values": {"filled_shells": {"I 5p": {"electrons_per_atom": 4.8, "centre_eV": -1.63, "lower_mark_eV": -4.7, "upper_mark_eV": -0.2}, "Br 4p": {"electrons_per_atom": 5.1, "centre_eV": -2.61, "lower_mark_eV": -4.9, "upper_mark_eV": -0.7}}, "shares_within_0.3_eV_of_the_valence_band_top_percent": {"I 5p": 70, "Br 4p": 29, "the rest": 1}, "shares_within_0.3_eV_of_the_conduction_band_bottom_percent": {"I 5p": 56, "Br 4p": 38, "the rest": 6}, "shares_of_the_highest_filled_state_percent": {"I 5p": 54, "Br 4p": 46}, "shares_of_the_lowest_empty_state_percent": {"I 5p": 57, "Br 4p": 37, "the rest": 7}}, "structure": {"cell": {"a": 6.885, "b": 4.889, "c": 8.668}, "sites": [["I", "4a", 0, 0, 0], ["Br", "4c", 0, 0.3367, 0.25]], "relaxed_in": "r²SCAN+rVV10", "starting_structure": "a calculated one from the Alexandria database"}, "ground_state": {"method": "r²SCAN+rVV10", "program": "our DFT code", "energy_above_hull_meV_per_atom": 0, "magnetic_order": "none"}, "run_times": {"this_property": ["Our DFT code, r²SCAN+rVV10 single point with density of states (4 atoms, 147 k-points, 1,372-point k-mesh for the density of states): 5 s on 16 vCPUs (AMD EPYC)."]}}